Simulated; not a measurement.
{"formula": "SnS", "space_group": "Cmcm", "property": "refractive index and optical absorption", "method": {"name": "r²SCAN+rVV10 by independent particles, moved to HSE06's gap, without excitons, local fields, phonons or spin–orbit coupling", "program": "dft", "known_error": "In our tests on 54 crystals with direct gaps over 1.2 eV, it missed the refractive index measured below the gap by 3% on average, while Abbe numbers were about a quarter too high, and absorption near the edge was often only half the measured."}, "notes": ["Local fields would lower the index and the absorption most for light polarised perpendicular to its layers. In our tests on four layered semiconductors, that index less the one within the layers was 0.2 to 0.6 too high, so a large birefringence may be half the real one, and a small one many times too small or of the wrong sign.", "Coordinates of k are in the reciprocal axes of the conventional cell.", "The remaining notes are on the crystal's structure and ground state.", "A real form can lie above another if it is made at high pressure or temperature. DFT can also misrank two forms, as r²SCAN puts rutile above anatase, and hcp Co above bcc."], "caution": "Some of these results are doubtful; see the notes after them.", "values": {"refractive_index_at_long_wavelengths": 3.99, "electronic_permittivity": 15.9, "refractive_index_at_589_nm": 5.16, "refractive_index_at_589_nm_by_polarisation": {"along a": 5.64, "along b": 4.4, "along c": 5.41}, "birefringence_at_long_wavelengths": 0.861, "birefringence_at_589_nm": 1.239, "abbe_number": null, "onset_of_direct_absorption_at_1_per_μm_eV": 1.17, "onset_above_band_gap_eV": 0.61, "onset_of_direct_absorption_at_10_per_μm_eV": 1.69, "direct_absorption_at_589_nm_per_μm": 30, "efficiency_of_an_ideal_solar_cell_0.5_μm_thick_by_direct_absorption_percent": 10.7}, "measured": ["Measured on SnS (Pnma): electronic permittivity 19 (single crystal, along b, 300 K, oscillator fit to polarised far-infrared reflectivity).", "Measured on SnS (Pnma): electronic permittivity 14 (single crystal, along c, 300 K, oscillator fit to polarised far-infrared reflectivity).", "Measured on SnS (orthorhombic): refractive index 3.6 (single crystal, infrared, extrapolated to zero wavelength, excluding lattice and free-carrier parts, infrared reflection)."], "structure": {"cell": {"a": 4.062, "b": 11.566, "c": 4.063}, "sites": [["Sn", "4c", 0, 0.1251, 0.25], ["S", "4c", 0, 0.3476, 0.25]], "relaxed_in": "r²SCAN+rVV10", "starting_structure": "a measured one from the Crystallography Open Database"}, "ground_state": {"method": "r²SCAN+rVV10", "program": "dft", "energy_above_hull_meV_per_atom": 23, "magnetic_order": "none"}, "notes_on_the_results": {"notes": ["Every transition is moved up by 0.20 eV, which makes the least direct gap 1.11 eV, as in HSE06. The band gap in HSE06 is 0.56 eV, and without phonons nothing is absorbed between the two.", "The transition across r²SCAN+rVV10's least direct gap, at a point near k = (0, 1, 0.32), is allowed: its Kane energy 2|p|²/m is 3.6 eV, as a mean over polarisations (0.00 along a, 0.00 along b and 11 along c).", "Some polarisation reaches 1 per μm at 1.12 eV, and at 1.50 eV all of them do, a spread of 0.38 eV. By axis, it is first reached at 1.39 eV along a, 1.50 eV along b and 1.12 eV along c.", "Up to 8 eV, the mean ε₂, smoothed, has a peak of 29 at 2.7 eV.", "Light of 589 nm lies above the direct gap, so the index there is the real part of a complex one, which we haven't tested and which can change fast with the wavelength. The mean index doesn't rise from 656 nm to 486, where it is 5.13 and 5.12, so it has no Abbe number.", "Sunlight (AM1.5G) offers 64.2 mA/cm² above the band gap of 0.56 eV, of which a film 500 nm thick on a mirror, with no reflection at its front, absorbs 40.7. With only the radiative loss of a perfect absorber with that gap, a film's efficiency would be 10.7%. That counts only direct absorption. With so indirect a gap a real film also absorbs with a phonon's help, as silicon does, and could be far more efficient.", "The onsets share the error of HSE06's gap. In our tests on 27 semiconductors to which it gave under 1 eV, HSE06 missed the measured gap by 0.2 eV on average.", "The remaining notes are on the crystal's structure and ground state.", "The crystal lies 23 meV per atom above another structure of this formula, a measured one (COD 8104281) in space group Pnma.", "In r²SCAN+rVV10, a gap as narrow as this crystal's is often half the real one, or less."]}, "run_times": {"this_property": ["HSE06 single point with band energies (4 atoms, 300 k-points, bands at 5 k-points): 59 s on 16 vCPUs (Intel Xeon).", "r²SCAN+rVV10 single point with independent-particle optics, 2 runs (4 atoms, 324 k-points): 15 s (1 k-point for the optics, 7 empty bands) and 2.5 min (19 empty bands) on 4 vCPUs (AMD EPYC).", "Together these used 27 vCPU-minutes."]}}